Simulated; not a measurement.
{"subject": "Diffusion of one Sb adatom on bare CoSi₂(111), ending in a Si–Co–Si trilayer", "series": ["Adatoms on bare CoSi₂(111), ending in a Si–Co–Si trilayer, in which the adatom changes", "Sb adatoms on bare faces of compounds and semiconductors, in which the substrate changes"], "substrate": "The cell has Co₂₇Si₅₄ and one adatom, in 11.26 × 11.26 Å at 120°, and is 23.1 Å high. The slab was cut from the bulk crystal, with 3 Si–Co–Si trilayers. The lowest is held at the bulk's places. Its lattice constants are r²SCAN+rVV10's. The clean slab was relaxed in each semilocal method, also from one random shake, which found nothing lower by over 0.02 eV.", "method": {"r²SCAN+rVV10": "Plane-wave PAW in the DFT code, with a cutoff of 510 eV (the middle of a smooth one), 3 × 3 k-points centred on Γ, Gaussian smearing of 0.15 eV extrapolated to zero, and a dipole correction. Sites and saddles were run without spin, unless a test of each found a lower magnetic state. Each site and saddle is converged to 0.03 eV/Å on DFT's own forces, and each saddle's DFT curvature along its path is negative or nearly zero, unless a doubt says otherwise. Forces had an SCF tolerance of 1e-6 eV an atom, which is looser than the default. Each energy had the default, and the program's search for lower electronic states.", "rev-vdW-DF2": "Converged in the same way in the same cell, with a cutoff of 420 eV. Its points began at r²SCAN+rVV10's, and it had no search of its own for other sites or paths.", "RPBE": "Converged in the same way in the same cell, with a cutoff of 420 eV. Its points began at r²SCAN+rVV10's, and it had no search of its own for other sites or paths.", "search": "The learned potential PET-OMat-S v1.0.0, corrected to this case's 14 r²SCAN+rVV10 points, proposed the structures. From 7 unlike places it found 2 sites and traced 2 paths between sites. Exchange with the surface's atoms isn't covered. Every energy here is DFT's, but which sites a saddle joins, and the stability of each point in other directions, rest on that corrected potential.", "left_out": "The energies have no zero-point or thermal part, and no spin–orbit coupling. The cell is neutral, and the surface has no defects but those named."}, "known_errors": ["Against 87 measured barriers on flat faces, mostly of metals, r²SCAN+rVV10's median error is 26% (0.08 eV), more often too high than too low, which misses our mark of 20%. Between cases that share an adatom or a substrate and differ by over 0.1 eV, it has the right order in 169 of 186 pairs, with a mean error of 47% of the mean difference. The measurements have errors too, and those of different laboratories sometimes differ severalfold. Only 9 of them aren't on metals (Ge(001), Si(001), TiO2(110), graphene), and there the median error is 31% (0.09 eV), or 26% in PBEsol.", "Against 26 measured adsorption energies of metal atoms, nearly all on metals, r²SCAN+rVV10's median error is 26% (0.53 eV; always guessing the measured median gives 15%), and it binds too strongly in 21. That misses our mark of 10%.", "A harder search from other starts, begun on another potential, was made for 19 random cases of this sort (4 slower ones, on the less symmetric faces above all, had not ended, and may do worse). It changed 1 of 18 barriers by over 0.03 eV (+0.12 eV), and 3 more had a value in only one of the searches. Rearranged structures are only met by chance, and it met one over 0.1 eV below the usual search's lowest in 4 of those cases. In one its lowest site was 0.1 eV (3%) lower.", "Thicker or wider slabs of this sort weren't tried with an adatom."], "meanings": "An adsorption energy is from the clean slab and the free atom, and is negative where the atom binds. A barrier for hopping is the highest saddle on the lowest route that was found from the adatom's lowest site to a copy of it, less that site's energy. A structure counts as rearranged, and not as a site, if an atom of the slab has left its place, or if the adatom lies over 2 Å below where it would touch the slab from above (by covalent radii).", "energies_eV": {"barrier for hopping, in the easiest direction": {"r²SCAN+rVV10": 0.595, "rev-vdW-DF2": 0.55, "RPBE": 0.637}, "adsorption energy": {"r²SCAN+rVV10": -4.011, "rev-vdW-DF2": -3.863, "RPBE": -3.284}}, "agreement_between_methods": ["The barrier for hopping spans 0.087 eV among these 3 methods, or 15% of their mean size.", "The adsorption energy spans 0.727 eV among these 3 methods, or 20% of their mean size.", "They agree on the sign of each energy that more than one of them gives."], "rates_per_second": {"about": "At 25, 100, 250 and 400 °C, for crossing one copy of that saddle from the site that its barrier counts from, by transition-state theory with no tunnelling or recrossing. Every method takes r²SCAN+rVV10's prefactors, which treat the adatom alone, on a held slab, as a quantum harmonic oscillator. The prefactors haven't been checked against measurements, and an error of 0.1 eV in a barrier changes a rate 49-fold at 25 °C and 5.6-fold at 400 °C.", "hopping, in the easiest direction": {"prefactor": "2.0e12, 2.0e12, 2.0e12, 2.0e12 (from vibrations of 2.4, 2.4 and 3.9 THz at the site, and 2.5 and 4.6 THz across the saddle)", "r²SCAN+rVV10": "1.7e2, 1.8e4, 3.7e6, 7.0e7", "rev-vdW-DF2": "1.0e3, 7.4e4, 1.0e7, 1.5e8", "RPBE": "3.4e1, 5.0e3, 1.5e6, 3.4e7", "fastest_over_slowest": "30, 15, 6.9, 4.5"}}, "routes_in_r²SCAN+rVV10": {"barrier for hopping, in the easiest direction": "Routes of this height span the whole plane. On the corrected potential one of them has 2 moves, of 2.2 and 2.2 Å, and advances by (1.9, -3.2) Å."}, "sites_and_saddles_in_r²SCAN+rVV10": {"lowest site": {"nearest_neighbours_A": "3 Si at 2.75, 3 Co at 2.88, 1 Si at 3.04", "height_over_the_clean_slab's_outermost_atom_A": 1.45, "most_displaced_atom_of_the_slab": "Si, by 0.15 Å", "adatom's_Bader_charge_e": 0.3, "adatom's_Hirshfeld_moment_muB": 0.0, "change_in_the_work_function_eV": -0.44, "atoms_around_the_adatom_A": "Sb 0.00 0.00 0.00; Si 2.01 1.16 -1.47; Si 0.00 -2.32 -1.47; Si -2.01 1.16 -1.47; Co 0.00 2.06 -2.01; Co 1.79 -1.03 -2.01; Co -1.79 -1.03 -2.01; Si 0.00 0.00 -3.04"}, "saddle of the hop": {"energy_over_the_lowest_site_eV": 0.595, "nearest_neighbours_A": "1 Co at 2.57, 2 Si at 2.64", "height_over_the_clean_slab's_outermost_atom_A": 1.76, "most_displaced_atom_of_the_slab": "Si, by 0.08 Å", "adatom's_Bader_charge_e": 0.19, "adatom's_Hirshfeld_moment_muB": 0.0, "change_in_the_work_function_eV": -0.36, "adatom's_rough_share_of_the_motion_along_the_path": 0.89, "atoms_around_the_adatom_A": "Sb 0.00 0.00 0.00; Co 0.78 -0.45 -2.40; Si 0.79 1.76 -1.80; Si -1.13 -1.57 -1.80; Si -1.10 0.63 -3.27; Si 2.68 -1.55 -1.76; Co -1.11 2.80 -2.45; Co -2.99 -0.44 -2.45; Si -3.02 1.74 -1.84"}, "other site 1": {"energy_over_the_lowest_site_eV": 0.426, "nearest_neighbours_A": "1 Co at 2.55, 3 Si at 2.74", "height_over_the_clean_slab's_outermost_atom_A": 1.72, "most_displaced_atom_of_the_slab": "Co, by 0.16 Å", "adatom's_Bader_charge_e": 0.15, "adatom's_Hirshfeld_moment_muB": 0.0, "change_in_the_work_function_eV": -0.3, "atoms_around_the_adatom_A": "Sb 0.00 0.00 0.00; Co 0.00 0.00 -2.55; Si -1.86 -1.08 -1.70; Si 0.00 2.15 -1.70; Si 1.86 -1.08 -1.70; Si -1.88 1.08 -3.22; Si 0.00 -2.17 -3.22; Si 1.88 1.08 -3.22"}}, "clean_surface": {"work_function_eV": {"r²SCAN+rVV10": 5.36, "rev-vdW-DF2": 5.28, "RPBE": 5.04}}, "free_atom": {"moment_muB": {"r²SCAN+rVV10": 3.0, "rev-vdW-DF2": 3.0, "RPBE": 3.0}}, "run_times": ["r²SCAN+rVV10 relaxation of a clean slab (81 atoms): 831 s on 16 vCPUs (AMD EPYC).", "search for sites and paths on the learned potential PET-OMat-S v1.0.0 (82 atoms): 77 s on 8 vCPUs (AMD EPYC).", "r²SCAN+rVV10 single points that steer the search in the DFT code, 3 runs (82 atoms): 11 to 15 s each on one H100.", "search for sites and paths on the learned potential PET-OMat-S v1.0.0, corrected to the DFT points so far, 3 runs (82 atoms): 125 to 185 s each on 8 vCPUs (AMD EPYC, Intel Xeon).", "r²SCAN+rVV10 points that settle a minimum, and its search for lower states, in the DFT code, 2 runs (82 atoms): 42 to 47 s each on one H100.", "r²SCAN+rVV10 points that settle a saddle, and its search for lower states, in the DFT code (82 atoms): 40 s on one H100.", "r²SCAN+rVV10 single point of a clean slab, with the search for lower states, in the DFT code (81 atoms): 349 s on 16 vCPUs (AMD EPYC).", "r²SCAN+rVV10 states of a free atom in the DFT code (1 atoms): 122 s on 8 vCPUs (AMD EPYC).", "r²SCAN+rVV10 single points for the adatom's vibrations in the DFT code, 2 runs (82 atoms): 19 to 21 s each on one H100.", "rev-vdW-DF2 relaxation of a clean slab, 2 runs (81 atoms): 42 to 301 s each on 16 vCPUs (AMD EPYC).", "rev-vdW-DF2 single point of a clean slab, with the search for lower states, in the DFT code (81 atoms): 312 s on 16 vCPUs (AMD EPYC).", "rev-vdW-DF2 states of a free atom in the DFT code (1 atoms): 35 s on 8 vCPUs (Intel Xeon).", "rev-vdW-DF2 points that settle a minimum, and its search for lower states, in the DFT code (82 atoms): 30 s on one H100.", "rev-vdW-DF2 points that settle a saddle, and its search for lower states, in the DFT code (82 atoms): 54 s on one H100.", "RPBE relaxation of a clean slab, 2 runs (81 atoms): 31 to 265 s each on 16 vCPUs (AMD EPYC, Intel Xeon).", "RPBE single point of a clean slab, with the search for lower states, in the DFT code (81 atoms): 216 s on 16 vCPUs (AMD EPYC).", "RPBE states of a free atom in the DFT code (1 atoms): 14 s on 8 vCPUs (AMD EPYC).", "RPBE points that settle a minimum, and its search for lower states, in the DFT code (82 atoms): 46 s on one H100.", "RPBE points that settle a saddle, and its search for lower states, in the DFT code (82 atoms): 29 s on one H100."]}